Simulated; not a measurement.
{"formula": "RbBiS2", "space_group": "R-3m", "property": "large polarons", "method": {"name": "r²SCAN+rVV10, by Fröhlich's model and Feynman's solution of it, from the band masses, the Born charges and the vibrations at Γ, with the response to a field in r²SCAN", "program": "dft", "known_error": "In our tests on six simple semiconductors and halides, the electrons' coupling lay within 20% of the value that follows from measurements in five (listed by Devreese, arXiv:cond-mat/0004497) and was half of it in CuCl (whose measured phonon we took from memory), and holes, edges of d or f bands and compounds of Pb, Bi or Po weren't tested."}, "notes": ["Spin–orbit coupling is left out. Where an edge is made of the levels of Bi, other than s levels, it can change that carrier's mass severalfold, and the other values change with the mass.", "Masses are in electron masses, at the polar phonons' energy from each band edge, and α is the Fröhlich coupling. The model leaves out short-range forces, which can trap a carrier whatever its α.", "Here k is in the reciprocal vectors of the cell that is given.", "The remaining notes are on the crystal's structure and ground state.", "Without spin–orbit coupling, the gap in r²SCAN+rVV10 of a compound of Pb, Bi or Po can be far wider than the real one, as it is in PbTe and Bi₂Te₃.", "With spin–orbit coupling a gap in r²SCAN+rVV10 is usually too narrow, so it needn't be nearer the real one than the gap without."], "caution": "Some of these results are doubtful; see the notes after them.", "values": {"electron_frohlich_coupling": 1.6, "electron_polaron_binding_meV": 41, "electron_polaron_mass_m_e": 0.38, "hole_frohlich_coupling": null, "hole_polaron_binding_meV": null, "hole_polaron_mass_m_e": null, "mean_longitudinal_polar_phonon_meV": 26}, "structure": {"cell": {"a": 4.131, "c": 23.009}, "sites": [["Rb", "3a", 0, 0, 0], ["Bi", "3b", 0, 0, 0.5], ["S", "6c", 0, 0, 0.2345]], "relaxed_in": "r²SCAN+rVV10", "starting_structure": "a calculated one from the Materials Project"}, "ground_state": {"method": "r²SCAN+rVV10", "program": "dft", "energy_above_hull_meV_per_atom": 0, "magnetic_order": "none"}, "notes_on_the_results": {"notes": ["ε∞ is 6.88 and ε₀ is 41.8, and 1/ε∞ − 1/ε₀, as a mean over directions, is 0.119. The longitudinal polar modes that screen most lie between 8 and 33 meV. One mean stands for them only roughly.", "Electrons, at the zone-boundary point k = (0, 0, 1.5): the conductivity mass is 0.26, and α uses ⟨√m⟩² = 0.31. Summed over the polar modes, α is 1.60, and with a mean phonon of 25 meV the length √(ħ/2mω) is 21.9 Å. The polaron is bound by 41.5 meV, and its mass is 0.38. With the band's anisotropy, the coupling is taken to add to the polaron's mass as α = 1.94 would in a round band. By direction and band, the masses run from about 0.18 to 1.5 or more, so one mass stands for them only roughly.", "Holes, at a point near k = (0.21, 0.21, 1.5): the conductivity mass is 0.89, and α uses ⟨√m⟩² = 1.5. Summed over the polar modes, α is 3.39, and with a mean phonon of 26 meV the length √(ħ/2mω) is 10.1 Å. The polaron is bound by 91.5 meV, and its mass is 4.0. With the band's anisotropy, the coupling is taken to add to the polaron's mass as α = 5.24 would in a round band. By direction and band, the masses run from about 0.34 to 9.2 or more, so one mass stands for them only roughly. None of these numbers for the holes counts as a value, since in r²SCAN+rVV10 another valley at a point near k = (0.04, 0.18, 0.54), or a flat stretch of the band, lies within 0.05 eV of their edge, and the model leaves that out.", "The remaining notes are on the crystal's structure and ground state.", "Learned potentials relaxed some other structures of this formula and put them higher, and DFT didn't calculate them, so one may still be lower."]}, "run_times": {"this_property": ["r²SCAN+rVV10 finite-difference Γ-point phonons with their ground state (4 atoms, 196 k-points): 13 s on 16 vCPUs (AMD EPYC).", "r²SCAN DFPT permittivity and Born charges with their ground state (4 atoms, 196 k-points, further k-points of its own for the field's response): 20 s on 4 vCPUs (AMD EPYC).", "r²SCAN+rVV10 single point with band energies, 5 runs (4 atoms, 100 k-points): from 4 s (bands at 1 k-point) to 11 s (bands at 197 k-points) on 4 vCPUs (AMD EPYC), summing to 34 s.", "Together these used 7.1 vCPU-minutes."]}}